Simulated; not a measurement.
{"formula": "Sr2Pb2CuFeO6", "space_group": "Pnc2", "property": "relaxed structure and formation energy", "method": {"name": "r²SCAN+U (U = 2.5 eV on Fe)", "program": "dft", "known_error": "On oxides and halides with a U in our tests, it missed measured formation enthalpies by 0.03 eV per atom and volumes by 1% on average. Its competing phases and elements may have used any of our builds. Put on one zero, their energies agreed within 0.13 meV per atom in nine of ten, but about one magnetic run in fifty ended in another state."}, "notes": ["The values with spin–orbit coupling rest on a further run, with no atom moved and the spins started along c. All the others leave it out. In our tests on four compounds of Pb, formation energies lay 0.12 eV per atom below measured enthalpies on average without the coupling, and 0.03 below with it.", "The hull is built from a list of measured and predicted phases of these elements, in the same method. Most of those were relaxed by a learned potential and then loosely by DFT, which in a few left the potential's cell as it was.", "The energies of the metals with a U, and of O₂, F₂ and Cl₂, each have a shift that is fitted to measured formation enthalpies.", "A label such as O1 counts that element's sites, in the structure's order.", "r²SCAN binds monovalent Cu in oxides too weakly against divalent Cu and the metal, by about 0.1 eV for each Cu atom in our test against measurement. So it makes Cu₂O unstable against CuO and Cu, though the real one is stable.", "Its gap is called direct or indirect in the zone of the magnetic cell, which is twice as large as the crystal's primitive cell and folds its bands.", "In our tests on oxides, the gap in r²SCAN with a U missed measured ones by 0.5 eV on average, and was about as often too wide as too narrow.", "With spin–orbit coupling a gap in r²SCAN+U is usually too narrow, so it needn't be nearer the real one than the gap without.", "r²SCAN+U can choose the wrong magnetic order, or give one to a crystal that really has none."], "caution": "Some of these results are doubtful; see the notes after them.", "values": {"formation_energy_eV_per_atom": -1.94, "energy_above_hull_meV_per_atom": 5, "band_gap_eV": 1.58, "gap_is_direct": false, "least_direct_gap_eV": 2.16, "density_g_per_cm3": 7.17, "volume_Å3_per_atom": 15.53, "magnetic_order": "antiferromagnetic", "kind_of_order_is_decided_in_this_method": true, "net_moment_μB_per_formula_unit": 0.0, "formation_energy_with_spin_orbit_eV_per_atom": -1.903, "band_gap_with_spin_orbit_eV": 1.47, "dimensions_of_bonding": 3, "is_polar": true, "nearest_neighbours_Å": {"Cu–O": 1.84, "Fe–O": 1.95, "Pb–O": 2.16, "Sr–O": 2.6}, "neighbours": {"Sr": "9 O at 2.60 to 2.87 Å", "Pb": "3 O (1 at 2.16, 1 at 2.30 and 1 at 2.45 Å) [PbO₃ trigonal pyramid]", "Cu": "2 O at 1.84 Å (174° apart)", "Fe": "6 O (4 at 1.95 and 2 at 2.17 Å) [FeO₆ octahedron, uneven bonds]", "O1": "1 Cu at 1.84 Å, 2 Pb at 2.30 and 2.45 Å and 1 Sr at 2.63 Å", "O2": "1 Pb at 2.16 Å, 1 Fe at 2.17 Å (Pb–O–Fe 175°) and 4 Sr (2 at 2.77, 1 at 2.78 and 1 at 2.87 Å)", "O3": "2 Fe at 1.95 Å (179° apart) and 4 Sr (2 at 2.60 and 2 at 2.63 Å)"}, "shortest_distances_of_other_pairs_Å": {"Pb–Cu": 3.09, "Sr–Fe": 3.24, "Sr–Sr": 3.48, "Pb–Pb": 3.57, "Sr–Pb": 3.72, "Cu–Cu": 3.91, "Fe–Fe": 3.91}, "lowest_mixture_of_other_formulas": [{"formula": "Sr3Fe2O6", "space_group": "I4/mmm", "share_of_atoms": 0.458, "formation_energy_eV_per_atom": -2.55, "structure_is_from": "the Materials Project"}, {"formula": "PbO", "space_group": "P4/nmm", "share_of_atoms": 0.333, "formation_energy_eV_per_atom": -1.322, "structure_is_from": "the Materials Project"}, {"formula": "SrCuO2", "space_group": "Cmcm", "share_of_atoms": 0.167, "formation_energy_eV_per_atom": -2.015, "structure_is_from": "the Materials Project"}, {"formula": "Cu", "share_of_atoms": 0.042}], "energy_above_that_mixture_meV_per_atom": 5}, "measured": ["Measured at an unlisted temperature: a = 12.211 Å, b = 5.523 Å and c = 5.461 Å (Rouillon et al., Journal of Materials Chemistry, 1995; COD 1001711). The relaxed volume is 1.2% larger. In the measured cell, the relaxed fractional coordinates put every atom within 0.29 Å of its measured place. One Cu atom's 2 nearest O in the measured crystal lie at a mean of 1.93 Å, and in the relaxed one the same atoms lie at a mean of 1.84 Å. Either the calculation or the measurement may be at fault, since published coordinates are often much less sure than the cell.", "Measured: volume 15.34 Å³/atom (diffraction)."], "structure": {"cell": {"a": 12.217, "b": 5.567, "c": 5.482}, "sites": [["Sr", "4c", 0.3577, -0.0005, 0], ["Pb", "4c", 0.1461, 0.0118, 0.4881], ["Cu", "2a", 0, 0, 0.0276], ["Fe", "2b", 0.5, 0, 0.4991], ["O", "4c", 0.1463, 0.0785, 0.0463], ["O", "4c", 0.3226, -0.0085, 0.4992], ["O", "4c", 0.4981, 0.2499, 0.2489]], "relaxed_in": "r²SCAN+U (U = 2.5 eV on Fe)", "before_relaxation": {"source": "a measured one from the Crystallography Open Database", "space_group": "Pnc2", "cell": {"a": 12.211, "b": 5.523, "c": 5.461}, "sites": [["Sr", "4c", 0.3567, 0.002, 0], ["Pb", "4c", 0.1445, 0.006, 0.5], ["Cu", "2a", 0, 0, 0], ["Fe", "2b", 0.5, 0, 0.5], ["O", "4c", 0.145, 0.09, 0.108], ["O", "4c", 0.332, 0, 0.5], ["O", "4c", 0.5, 0.25, 0.25]]}}, "notes_on_the_results": {"notes": ["DFT reaches this structure both by itself and after a learned potential has taken the relaxation's first steps. No distortion of lower symmetry was looked for, except any that an order of spins or orbitals brings, so the crystal may be unstable against one.", "Through its 9 O, Sr shares faces with 5 Sr and 4 Fe, edges with 2 Pb, and corners with 8 Sr and 2 Pb. Through its 3 O, Pb shares edges with 2 Sr, and corners with 2 Sr, 2 Pb (Pb–O–Pb 107°) and 1 Fe. Through its 6 O, Fe shares faces with 8 Sr, and corners with 2 Pb and 4 Fe (Fe–O–Fe 179°). That count leaves out Cu.", "The formation energy is relative to fcc Sr (ferromagnetic in r²SCAN, unlike the real metal; the moments lower that metal by about 8 meV per Sr atom), fcc Pb, fcc Cu, Fe's fitted energy and O₂'s fitted energy.", "Another structure of this formula, one from the Materials Project in space group P2/m, lies 9 meV per atom above the crystal.", "The relaxed crystal is itself among the listed phases, one from the Materials Project, and the Materials Project or the COD lists a sample in its space group.", "Occupations of the d shells' natural orbitals, out of 1 for each spin, with U = 2.5 eV on Fe: Fe, majority 1.00 × 3, 0.98 × 2 and minority 0.31, 0.23, 0.12, 0.10 × 2.", "Its band edges weren't searched for again with spin–orbit coupling, so its gap with that may be too wide."]}, "run_times": {"relaxation_and_ground_state": ["The learned potential PET-OMat, first guess at the structure, which DFT may not use (24 atoms): 7 s on 4 vCPUs (AMD EPYC).", "r²SCAN+U single point, 6 runs (24 atoms): from 35 s (60 k-points, light settings) to 50 s (24 k-points, spin-polarised) on 4 vCPUs (AMD EPYC), summing to 4.0 min.", "r²SCAN+U single point, 17 runs (spin-polarised): from 14 s (24 atoms, 60 k-points, light settings) to 66 s (48 atoms, 50 k-points) on 16 vCPUs (AMD EPYC), summing to 9.7 min.", "r²SCAN+U search for the lowest filling of the orbitals, 2 runs (24 atoms, 8 k-points, spin-polarised, light settings): 60 to 67 s each on 4 vCPUs (AMD EPYC).", "r²SCAN+U relaxation, 3 runs (spin-polarised): from 49 s (24 atoms, 48 k-points, 7 steps) to 56 s (48 atoms, 18 k-points, 6 steps) on 16 vCPUs (AMD EPYC), summing to 2.7 min.", "r²SCAN+U single point with band energies, 4 runs (48 atoms, spin-polarised): from 50 s (12 k-points, bands at 15 k-points) to 2.5 min (50 k-points, bands at 33 k-points) on 16 vCPUs (AMD EPYC), summing to 7.8 min.", "r²SCAN+U+SOC single point with band energies (48 atoms, 12 k-points, bands at 15 k-points): 2.2 min on 16 vCPUs (AMD EPYC).", "Together these used 6.4 vCPU-hours."]}}